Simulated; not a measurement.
{"formula": "Pd5Au5Al2", "space_group": "C2/m", "property": "plasma frequency and Fermi velocity", "method": {"name": "r²SCAN", "program": "The DFT code and BoltzTraP2 26.3.1", "known_error": "In our tests on 28 metals, its plasma frequencies missed the measured ones by 13% in the median and were mostly too high, most of all in the magnets Fe and FeSn, at 1.7 and 2.6 times the measured."}, "notes": ["BoltzTraP2 interpolated the bands from 6282 irreducible k-points. The sums over the Fermi surface are at 300 K, without spin–orbit coupling. The plasma frequency is Drude's, unscreened. All electrons are taken to have one mean free path λ, which isn't calculated. Correlations that make electrons heavier are left out."], "structure": {"cell": {"a": 12.287, "b": 4.067, "c": 8.572, "beta": 118.02}, "sites": [["Pd", "2a", 0, 0, 0], ["Pd", "4i", 0.0813, 0, 0.741], ["Pd", "4i", 0.2514, 0, 0.2802], ["Au", "2d", 0, 0.5, 0.5], ["Au", "4i", 0.3326, 0, 0.0028], ["Au", "4i", 0.4083, 0, 0.739], ["Al", "4i", 0.1563, 0, 0.5017]], "relaxed_in": "r²SCAN", "starting_structure": "a calculated one from the Alexandria database"}, "values": {"plasma_frequency_eV": 5.48, "rms_fermi_velocity_1e5_m_per_s": 7.56, "resistivity_times_mean_free_path_1e-16_ohm_m2": 13.3, "lowest_plasma_frequency_eV": 5.03, "highest_plasma_frequency_eV": 5.88, "resistivity_times_mean_free_path_along_best_axis_1e-16_ohm_m2": 12.4, "resistivity_times_mean_free_path_along_worst_axis_1e-16_ohm_m2": 15.0}, "ground_state": {"method": "r²SCAN", "program": "dft", "energy_above_hull_meV_per_atom": 70, "magnetic_order": "none"}, "notes_on_the_results": {"notes": ["The plasma frequency is 5.88 eV at 3° from c, 5.51 along b and 5.03 at 3° from the normal to the bc plane, with a root mean square of 5.48. On their own k-mesh, these sums have 0.32 states per eV and atom at the Fermi level.", "The resistivity times λ is 12.4 × 10⁻¹⁶ Ω m² along b, 12.7 at 3° from c and 15.0 at 3° from the normal to the bc plane, with a harmonic mean of 13.3."]}, "run_times": {"this_property": ["r²SCAN single point with band energies, 17 runs (12 atoms, 240 k-points): from 10 s (bands at 124 k-points) to 63 s (bands at 850 k-points) on 16 vCPUs, summing to 8.6 min.", "BoltzTraP2, band interpolation and Boltzmann transport, 4 runs (12 atoms): from 11 s (6 bands, 124 irreducible k-points) to 27 s (7 bands, 2,220 irreducible k-points) on 4 vCPUs (Intel Xeon), summing to 63 s.", "BoltzTraP2, band interpolation and Boltzmann transport (12 atoms, 7 bands, 6,282 irreducible k-points): 98 s on 32 vCPUs (AMD EPYC).", "Together these used 3.2 vCPU-hours."]}}